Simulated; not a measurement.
{"formula": "RbYBe2F8", "space_group": "C2/m", "property": "refractive index and optical absorption", "method": {"name": "r²SCAN by independent particles, moved to HSE06's gap, without excitons, local fields, phonons or spin–orbit coupling", "program": "dft", "known_error": "In our tests on 54 crystals with direct gaps over 1.2 eV, it missed the refractive index measured below the gap by 3% on average, while Abbe numbers were about a quarter too high, and absorption near the edge was often only half the measured."}, "notes": ["The onsets rest on HSE06's gap, which is too narrow in such halides, and leave out excitons, which lower a real edge and so take back part of that error. In our tests on five, that gap lay from 1.5 eV under the measured edge of absorption to 0.3 above it.", "The remaining notes are on the crystal's structure and ground state.", "The gap of a halide in r²SCAN is typically 25 to 35% too narrow, by our tests."], "values": {"refractive_index_at_long_wavelengths": 1.36, "electronic_permittivity": 1.84, "refractive_index_at_589_nm": 1.36, "refractive_index_at_589_nm_by_polarisation": {"along b": 1.36, "at 8° from a": 1.36, "nearly perpendicular to the ab plane": 1.37}, "birefringence_at_long_wavelengths": 0.011, "birefringence_at_589_nm": 0.011, "abbe_number": 110, "onset_of_direct_absorption_at_1_per_μm_eV": 9.02, "onset_above_band_gap_eV": 0.15, "onset_of_direct_absorption_at_10_per_μm_eV": 10.47, "direct_absorption_at_589_nm_per_μm": 0, "efficiency_of_an_ideal_solar_cell_0.5_μm_thick_by_direct_absorption_percent": 0.0}, "structure": {"cell": {"a": 8.463, "b": 5.472, "c": 8.404, "beta": 94.06}, "sites": [["Rb", "2a", 0, 0, 0], ["Y", "2c", 0, 0, 0.5], ["Be", "4i", 0.3761, 0, 0.7172], ["F", "4i", 0.2518, 0, 0.5673], ["F", "4i", 0.308, 0, 0.8744], ["F", "8j", 0.0197, 0.2671, 0.3097]], "relaxed_in": "r²SCAN", "starting_structure": "a calculated one from the Alexandria database"}, "ground_state": {"method": "r²SCAN", "program": "dft", "energy_above_hull_meV_per_atom": 68, "magnetic_order": "none"}, "notes_on_the_results": {"notes": ["Every transition is moved up by 1.37 eV, which makes the least direct gap 8.88 eV, as in HSE06. That is also its band gap.", "The transition across r²SCAN's least direct gap, at Γ, is weak: its Kane energy 2|p|²/m is 0.36 eV, as a mean over polarisations. The first transition at that point whose mean Kane energy is 1 eV or more lies 0.95 eV higher.", "Some polarisation reaches 1 per μm at 8.94 eV, and at 9.62 eV all of them do, a spread of 0.68 eV. The first polarisation lies along b and the last at 42° from a, 90° apart.", "Up to 16 eV, the mean ε₂, smoothed by 0.1 eV, has 5 peaks, of which the lowest in energy and the most prominent are 1.2 at 11.0 eV, 1.2 at 12.9 eV, 1.4 at 13.8 eV and 1.3 at 14.7 eV."]}, "run_times": {"this_property": ["HSE06 single point with band energies (12 atoms, 30 k-points, bands at 4 k-points): 8 s on 16 vCPUs (Intel Xeon).", "r²SCAN single point with independent-particle optics (12 atoms, 96 k-points, 48-point k-mesh for the optics, 94 bands, k·p interpolation between the k-points): 52 s on 4 vCPUs (Intel Xeon).", "r²SCAN single point with independent-particle optics (12 atoms, 96 k-points, 1 k-point for the optics, 38 empty bands): 18 s on 4 vCPUs (Intel Xeon).", "Together these used 6.8 vCPU-minutes."]}}